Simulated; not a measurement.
{"formula": "Ca4Te3S", "space_group": "P2/c", "property": "Bader charges", "method": {"name": "r²SCAN+rVV10, with Bader's analysis of the density", "program": "our DFT code", "known_error": "In our tests on over 100 crystals, our DFT code's and VASP's mean charges of an element differed by 0.01 e in the median, and by about 0.3 e at most, in perchlorates, where our DFT code's match a calculation with all the electrons."}, "notes": ["A Bader charge is not an oxidation state: in a salt it's usually smaller, and in an alloy it also counts how the atoms share the space.", "Our own script averages the atoms' charges, and gives any maximum of the density on a bond between two like atoms of a non-metal or metalloid to those atoms.", "The values leave out spin–orbit coupling.", "The remaining notes are on the crystal's structure and ground state.", "The gap in r²SCAN+rVV10 is typically 20 to 30% too narrow, by our tests.", "With spin–orbit coupling a gap in r²SCAN+rVV10 is usually too narrow, so it needn't be nearer the real one than the gap without."], "values": {"mean_charges_e": {"Ca": 1.49, "Te": -1.46, "S": -1.56}, "mean_basin_volumes_Å3": {"Ca": 14.4, "Te": 47.4, "S": 37.1}}, "structure": {"cell": {"a": 7.588, "b": 8.762, "c": 7.561, "beta": 109.51}, "sites": [["Ca", "4g", 0.2569, 0.1373, 0.0126], ["Ca", "4g", 0.2701, 0.3855, 0.4957], ["Te", "2e", 0, 0.1262, 0.25], ["Te", "2e", 0, 0.6234, 0.25], ["Te", "2f", 0.5, 0.8733, 0.25], ["S", "2f", 0.5, 0.3797, 0.25]], "relaxed_in": "r²SCAN+rVV10", "starting_structure": "a calculated one from the Alexandria database"}, "ground_state": {"method": "r²SCAN+rVV10", "program": "our DFT code", "energy_above_hull_meV_per_atom": 45, "magnetic_order": "none"}, "run_times": {"this_property": ["Our DFT code, r²SCAN+rVV10 single point with Bader charges (16 atoms, 90 k-points): 17 s on 16 vCPUs (AMD EPYC)."]}}